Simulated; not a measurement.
{"formula": "Y4FeSn", "space_group": "P-1", "property": "orbital make-up of the electronic states", "method": {"name": "r²SCAN, with Löwdin's projections of the states", "program": "our DFT code", "known_error": "In our tests on 61 crystals, our DFT code and VASP agreed within 0.05 eV on a centre and 1 point on a share nine times in ten, but another choice of orbitals often changes a share by 10 to 60% of itself, and typically moves a centre by 0.1 eV, or by 0.3 for an early metal's d and 0.7 for a metal's p."}, "notes": ["Our DFT code projects the states on free atoms' orbitals, made orthogonal by Löwdin's method, and our own script averages over energy, so counts and shares are approximate.", "A shell's centre is the mean energy of the middle 80% of its filled states, over all its element's atoms, and its marks are the means around their 10% and 90% points. Its count includes its share of the bonds, so a formally empty shell has one too.", "Energies are from the Fermi level, and states are counted down to −12 eV, or −17 for Y 4d, Sn 5s and Sn 5p. A shell may have gaps between its marks, so its centre is a mean and needn't be a level. Weight in a distant band can pull a mark far out, and the centre too.", "Densities of states are of both spins, and are converged to about 5%, except beside narrow peaks and in dips. Those at the Fermi level are averaged over about 0.1 eV, so beside a steep edge they take in its tail.", "The rest of the states lies in shells that aren't named, such as most elements' outer s, or in no orbital, as between the atoms. Most metals' empty p shells aren't projected on, so their neighbours' counts and shares take in part of that weight.", "The d shell of Y is wide enough to take in part of the neighbours' states, so its weight in the filled states and at the Fermi level can be too high.", "These states are calculated without spin–orbit coupling, which would split Sn 5p.", "The remaining notes are on the crystal's structure and ground state.", "r²SCAN puts the magnetic metals Cr, Fe and Co too low in energy beside many of their compounds, so one that has been made can seem unstable, most of all where that element is among its competing phases.", "r²SCAN can give a metal moments that are too large, or that the real one lacks, and can choose the wrong order."], "caution": "The crystal's structure or ground state is in some doubt; see the notes after the results.", "structure": {"cell": {"a": 6.127, "b": 7.546, "c": 8.488, "alpha": 111.29, "beta": 105.24, "gamma": 102.8}, "sites": [["Y", "2i", 0.0413, 0.3821, 0.2288], ["Y", "2i", 0.1916, 0.847, 0.2331], ["Y", "2i", 0.3187, 0.3231, 0.6372], ["Y", "2i", 0.3685, 0.1532, 0.9967], ["Fe", "2i", 0.3008, 0.5014, 1], ["Sn", "2i", 0.3048, 0.7947, 0.6002]], "relaxed_in": "r²SCAN", "starting_structure": "a calculated one from the Alexandria database"}, "values": {"filled_shells": {"Y 4d": {"electrons_per_atom": 2.1, "centre_eV": -1.48, "lower_mark_eV": -3.6, "upper_mark_eV": -0.4}, "Fe 3d": {"electrons_per_atom": 6.7, "centre_eV": -2.34, "lower_mark_eV": -3.4, "upper_mark_eV": -0.7}, "Sn 5s": {"electrons_per_atom": 1.4, "centre_eV": -7.49, "lower_mark_eV": -7.8, "upper_mark_eV": -5.7}, "Sn 5p": {"electrons_per_atom": 3.3, "centre_eV": -2.14, "lower_mark_eV": -3.4, "upper_mark_eV": -0.8}}, "states_at_the_fermi_level_per_eV_per_atom": 0.48, "mean_states_per_eV_per_atom_in_ranges_from_the_fermi_level": {"−1.5 to 0 eV": 0.96, "−0.3 to 0 eV": 0.58, "0 to 0.3 eV": 0.68, "0 to 1.5 eV": 1.15}, "shares_at_the_fermi_level_percent": {"Y 4d": 71, "Sn 5p": 5, "Fe 3d": 5, "the rest": 19}, "states_at_the_fermi_level_per_eV_per_atom_of_its_element": {"Y 4d": 0.51, "Fe 3d": 0.14, "Sn 5s": 0.013, "Sn 5p": 0.15}}, "ground_state": {"method": "r²SCAN", "program": "our DFT code", "energy_above_hull_meV_per_atom": 105, "magnetic_order": "ferromagnetic", "kind_of_order_is_decided_in_this_method": false}, "notes_on_the_results": {"notes": ["Within 1.5 eV of the Fermi level the density of states, per eV and atom and averaged over about 0.1 eV, is highest (1.44) at +0.90 eV. Within 1.5 eV of the Fermi level it is lowest (0.44) at −0.05 eV.", "The remaining notes are on the crystal's structure and ground state.", "The crystal's relaxation began in space group C2/c with 12 atoms in the primitive cell, and didn't keep that symmetry.", "The magnetic order is undecided, since an order that lay near or below parallel spins in rougher runs has no final run on this structure."]}, "run_times": {"this_property": ["Our DFT code, r²SCAN single point with density of states (24 atoms, 90 k-points, 440-point k-mesh for the density of states, spin-polarised): 15 min on 16 vCPUs (Intel Xeon)."]}}